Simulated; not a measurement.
{"property": "core-level binding energies and their shifts (XPS)", "surface": "β-Si₃N₄(0001) with 6.0 NH₂ and 6.0 NH per nm²", "species": "What this step leaves on the surface.", "step": "First ligand exchange, on β-Si₃N₄(0001) with 6.0 NH₂ and 6.0 NH per nm²: Mo(NtBu)₂(NMe₂)₂ binds at N–H and loses NMe₂ as HNMe₂", "equation": "N–H* + Mo(NtBu)₂(NMe₂)₂ → N–Mo(NtBu)₂(NMe₂)* + HNMe₂", "notation": "A star marks what is bound to the surface. NtBu is tert-butylimido and NMe₂ is dimethylamido.", "molecules": ["Mo(NtBu)₂(NMe₂)₂, bis(tert-butylimido)bis(dimethylamido)molybdenum", "HNMe₂, dimethylamine"], "structure_from": "r²SCAN+rVV10 in our DFT code relaxed it, after a search with a learned potential. In that functional the step's energy is -0.68 eV, where a negative one is downhill. That doesn't show that the step occurs, and the product may have lower forms.", "series": ["Core levels after a step on several surfaces: Mo(NtBu)₂(NMe₂)₂ binds at X–H and loses NMe₂ as HNMe₂, changing the surface", "Core levels after a step on β-Si₃N₄(0001) with 6.0 NH₂ and 6.0 NH per nm²: M(NtBu)₂(NMe₂)₂ binds at N–H and loses NMe₂ as HNMe₂, changing the central atom M"], "slab": "The slab was cut from the bulk crystal, with five atomic planes. Its lowest layers are held at the bulk's places, and their cut bonds are capped with H. Its top was annealed with the learned potential PET-MAD-S 1.6, and r²SCAN+rVV10 then chose among several forms. Here its cell has 45 Si, 72 N, 68 H, Mo and 10 C in all, on 1.50 nm², which makes 0.67 of the added species per nm². The crystal's own narrow channels run straight through the slab, to its held back.", "definition": "A binding energy is the energy that takes one electron out of that atom's core shell, with the other electrons relaxed and the nuclei held, as in the main line of an X-ray photoelectron spectrum (XPS). It counts from the clean face's vacuum level, with the substrate's own lines held where they are on the clean face, as spectra are aligned in practice. A measured spectrum counts from the sample's Fermi level, and so lies several eV lower, so it's the distances between the lines here, the substrate's included, that compare with one. A shift is this line less the other, so that a positive one is a higher binding energy. Its initial-state part is the change in the depth of the shell's Kohn–Sham level without a hole, and its final-state part is the rest, which is negative where the hole is better screened. Satellites, multiplets and vibrations are left out.", "method": "Plane-wave PAW DFT in VASP 6.6.1, in r²SCAN, HSE06 and PBEsol, all on that one structure, with a cutoff of 450 eV, real-space projectors, Gaussian smearing of 0.05 eV, the Γ point, and the Coulomb kernel cut off across the vacuum. The PAW files are Si_GW, N_GW, H, Mo_sv and C. Each energy is the difference of two self-consistent total energies, with and without the hole (ΔSCF). The hole is spherical and has no spin, and the rest of the core is frozen. The runs have no spin. The electron leaves the slab. Our own classical correction turns the thin slab, with a hole in every cell, into a thick solid with one hole. It treats the hole as a charge in a layered dielectric (after Komsa and Pasquarello, Phys. Rev. Lett. 110, 095505, 2013), whose permittivity is the slab's own answer to a field in r²SCAN. With a hole the bands' fillings are held, with few or no empty bands, so VASP's warnings of too few bands and of their order are expected. The energy is minimised until a step gains under 3 meV, or for at most 16 steps (twice, if those still gain over 30), in PBEsol from the ground state's orbitals, and then in each other functional from the last one's. That aims at the state which grows out of the ground state, though where the hole pulls an empty level down, electrons can drift into it. Charges are Bader's, from critic2, and count the hole's own. They're only a rough guide to a shift, since a hole makes its atom's basin swell, and the border between two atoms of one element moves easily. So a species' gain of Bader electrons overstates what the hole draws from the slab, most of all where its atom is bonded to the surface. A bond here is a distance within about 0.4 Å of the sum of two covalent radii.", "scale": "", "known_errors": "Our lab check was on OH, water and small molecules on oxides, half of them on TiO₂. r²SCAN missed 14 measured shifts between two lines of one element in one sample by 0.30 eV on average, or 11% of their mean size (HSE06 by 0.31 eV and PBEsol by 0.29 eV), and by 1.1 at most, and had the right sign in 14 of the 14 of 0.2 eV or more. It missed 4 distances between lines of unlike elements by 0.34 eV on average, or 0.16% (HSE06 by 0.26 eV and PBEsol by 0.53 eV), and by 0.5 at most. That met our own marks. It had no case like this one, with such a species on this sort of substrate, so these values' errors may be larger. A transition metal's own line in a compound is less sure: r²SCAN missed 6 measured shifts of Ti, Cr, Fe and Co between gases by 0.45 eV on average, or 18% (HSE06 by 0.30 eV). The scale of Mo is set in a metallic crystal, and carries over to other materials less well. On such scales r²SCAN's binding energies of gases were off from measurements by -0.1 to +0.1 eV for Sn, -1.2 to -0.3 eV for Ti, -1.1 to -0.3 eV for Cr, +0.3 to +0.4 eV for Fe and +0.2 to +0.9 eV for Co (at most 0.3%), and no other element was tested. A distance between such a line and another element's has that error too, and shifts between like compounds should be surer. On the molecules by which we chose the PAW files, r²SCAN's shifts differed on average from those of all-electron PySCF, whose whole core relaxes, by 0.17 eV for Mo (3%; 4 molecules; 0.04 eV in the final-state part alone), 0.04 eV for N (1%; 8 molecules; 0.02 eV in the final-state part alone), 0.05 eV for C (1%; 10 molecules; 0.03 eV in the final-state part alone) and 0.18 eV for Si (7%; 6 molecules; 0.11 eV in the final-state part alone). In tests on a few insulators and semiconductors, a line moved by 0.03 eV on average and 0.16 at most with the holes twice as far apart, at the same coverage (21 holes, in PBEsol); by 0.03 eV on average and 0.10 at most with a thicker slab (9 holes, in PBEsol); by 0.01 eV on average and 0.08 at most with a finer k-mesh (15 holes, in PBEsol); by 0.03 eV on average and 0.13 at most with a cutoff of 600 eV and exact projectors (9 holes, in r²SCAN). Between our thin slabs of one compound, the distance of the substrate's own lines from each other varies by up to about 0.4 eV (0.7 in SrTiO₃). No shift of a surface species from a free molecule was checked against measurements, and such a one also has the error of the face's vacuum level. The lines are for this coverage, and include the field of the species in the other cells. In three PBEsol tests outside metals, a quarter of the coverage moved a line by 0.14 to 0.37 eV, or 14 to 27% of the species' change to the vacuum level. A line also depends on its structure: bonds 0.02 Å shorter moved one molecule's Hf 4f by 0.22 eV.", "substrate": {"about": "Its own lines are of a hole on one atom near the clean slab's middle, which is only 4 Å under its outermost atoms, moved by their initial-state shifts to the mean of that element's atoms there.", "binding_energy_eV": {"Si 2p3/2": {"r²SCAN": 104.67, "HSE06": 104.68, "PBEsol": 104.55}, "N 1s": {"r²SCAN": 400.42, "HSE06": 400.44, "PBEsol": 400.55}}, "standard_deviation_of_those_atoms'_levels_in_r²SCAN_eV": {"Si": 0.05, "N": 0.1}, "electronic_permittivity_in_the_slab's_middle_in_r²SCAN": 4.1, "change_of_the_vacuum_level_from_the_clean_face's_in_r²SCAN_eV": -0.04}, "lines": [{"line": "Mo 3d5/2", "atom": "Mo1", "which_is": "Mo in C10H24MoN3, bonded to 3 N, and to N of the surface", "atoms_like_it_with_itself": 1, "bond_lengths_ang": {"N": [1.75, 1.77, 1.97], "surface N": [1.97]}, "height_over_the_clean_face's_outermost_heavy_atom_ang": 1.9, "binding_energy_eV": {"r²SCAN": 234.43, "HSE06": 235.01, "PBEsol": 234.07}, "shifts": [{"from": "free Mo(NtBu)2(NMe2)2's Mo bonded to 4 N", "eV": {"r²SCAN": -0.75, "HSE06": -0.74, "PBEsol": -0.77}, "initial-state_part_in_r²SCAN_eV": 0.05, "final-state_part_in_r²SCAN_eV": -0.8}], "in_r²SCAN": {"bader_charge_without_and_with_the_hole_e": [2.24, 1.88], "species'_gain_of_bader_electrons_with_the_hole": 0.33, "correction_for_the_hole's_images_already_included_eV": 2.48}}, {"line": "N 1s", "atom": "N2", "which_is": "N in C10H24MoN3, bonded to 2 C and Mo", "atoms_like_it_with_itself": 1, "bond_lengths_ang": {"C": [1.45, 1.45], "Mo": [1.97]}, "height_over_the_clean_face's_outermost_heavy_atom_ang": 2.3, "binding_energy_eV": {"r²SCAN": 402.31, "HSE06": 402.35, "PBEsol": 402.47}, "shifts": [{"from": "the substrate's own line", "eV": {"r²SCAN": 1.89, "HSE06": 1.91, "PBEsol": 1.92}, "initial-state_part_in_r²SCAN_eV": 1.94, "final-state_part_in_r²SCAN_eV": -0.05}, {"from": "free Mo(NtBu)2(NMe2)2's N bonded to 2 C and Mo", "eV": {"r²SCAN": -0.75, "HSE06": -0.77, "PBEsol": -0.77}, "initial-state_part_in_r²SCAN_eV": 0.06, "final-state_part_in_r²SCAN_eV": -0.81}], "in_r²SCAN": {"bader_charge_without_and_with_the_hole_e": [-1.23, -1.17], "species'_gain_of_bader_electrons_with_the_hole": 0.19, "correction_for_the_hole's_images_already_included_eV": 2.47}}, {"line": "C 1s", "atom": "C3", "which_is": "C in C10H24MoN3, bonded to 3 H and N", "atoms_like_it_with_itself": 2, "bond_lengths_ang": {"H": [1.09, 1.1, 1.1], "N": [1.45]}, "height_over_the_clean_face's_outermost_heavy_atom_ang": 2.4, "binding_energy_eV": {"r²SCAN": 289.76, "HSE06": 289.77, "PBEsol": 289.69}, "shifts": [{"from": "free Mo(NtBu)2(NMe2)2's C bonded to 3 H and N", "eV": {"r²SCAN": -1.01, "HSE06": -1.0, "PBEsol": -1.04}, "initial-state_part_in_r²SCAN_eV": -0.08, "final-state_part_in_r²SCAN_eV": -0.93}], "in_r²SCAN": {"bader_charge_without_and_with_the_hole_e": [0.39, -0.76], "species'_gain_of_bader_electrons_with_the_hole": 0.13, "range_of_the_like_atoms'_initial-state_shifts_from_this_one_eV": [0.0, 0.11], "correction_for_the_hole's_images_already_included_eV": 2.46}}, {"line": "N 1s", "atom": "N4", "which_is": "N in C10H24MoN3, bonded to C and Mo", "atoms_like_it_with_itself": 2, "bond_lengths_ang": {"C": [1.44], "Mo": [1.75]}, "height_over_the_clean_face's_outermost_heavy_atom_ang": 2.9, "binding_energy_eV": {"r²SCAN": 401.3, "HSE06": 401.41, "PBEsol": 401.47}, "shifts": [{"from": "the substrate's own line", "eV": {"r²SCAN": 0.88, "HSE06": 0.97, "PBEsol": 0.92}, "initial-state_part_in_r²SCAN_eV": 1.48, "final-state_part_in_r²SCAN_eV": -0.6}, {"from": "free Mo(NtBu)2(NMe2)2's N bonded to C and Mo", "eV": {"r²SCAN": -0.77, "HSE06": -0.79, "PBEsol": -0.82}, "initial-state_part_in_r²SCAN_eV": 0.0, "final-state_part_in_r²SCAN_eV": -0.77}], "in_r²SCAN": {"bader_charge_without_and_with_the_hole_e": [-1.19, -1.1], "species'_gain_of_bader_electrons_with_the_hole": 0.22, "correction_for_the_hole's_images_already_included_eV": 2.49}}, {"line": "C 1s", "atom": "C5", "which_is": "C in C10H24MoN3, bonded to N and 3 C", "atoms_like_it_with_itself": 2, "bond_lengths_ang": {"N": [1.45], "C": [1.53, 1.53, 1.53]}, "height_over_the_clean_face's_outermost_heavy_atom_ang": 3.4, "binding_energy_eV": {"r²SCAN": 290.21, "HSE06": 290.31, "PBEsol": 290.3}, "shifts": [{"from": "free Mo(NtBu)2(NMe2)2's C bonded to N and 3 C", "eV": {"r²SCAN": -0.78, "HSE06": -0.78, "PBEsol": -0.81}, "initial-state_part_in_r²SCAN_eV": -0.07, "final-state_part_in_r²SCAN_eV": -0.71}], "in_r²SCAN": {"bader_charge_without_and_with_the_hole_e": [0.45, -0.66], "species'_gain_of_bader_electrons_with_the_hole": 0.14, "range_of_the_like_atoms'_initial-state_shifts_from_this_one_eV": [0.0, 0.16], "correction_for_the_hole's_images_already_included_eV": 2.58}}, {"line": "C 1s", "atom": "C6", "which_is": "C in C10H24MoN3, bonded to 3 H and C", "atoms_like_it_with_itself": 6, "bond_lengths_ang": {"H": [1.09, 1.09, 1.09], "C": [1.53]}, "height_over_the_clean_face's_outermost_heavy_atom_ang": 4.7, "binding_energy_eV": {"r²SCAN": 289.14, "HSE06": 289.18, "PBEsol": 289.15}, "shifts": [{"from": "free Mo(NtBu)2(NMe2)2's C bonded to 3 H and C", "eV": {"r²SCAN": -0.74, "HSE06": -0.74, "PBEsol": -0.77}, "initial-state_part_in_r²SCAN_eV": -0.08, "final-state_part_in_r²SCAN_eV": -0.66}], "in_r²SCAN": {"bader_charge_without_and_with_the_hole_e": [0.01, -1.09], "species'_gain_of_bader_electrons_with_the_hole": 0.14, "range_of_the_like_atoms'_initial-state_shifts_from_this_one_eV": [-0.05, 0.17], "correction_for_the_hole's_images_already_included_eV": 2.69}}, {"line": "N 1s", "atom": "N7", "which_is": "surface N bonded to H and Si, and to Mo of the species", "atoms_like_it_with_itself": 1, "bond_lengths_ang": {"H": [1.02], "Si": [1.73], "species Mo": [1.97]}, "hydrogen_bonds": ["donated to N, 2.08 Å from the H"], "height_over_the_clean_face's_outermost_heavy_atom_ang": 0.0, "binding_energy_eV": {"r²SCAN": 400.84, "HSE06": 400.88, "PBEsol": 400.95}, "shifts": [{"from": "the substrate's own line", "eV": {"r²SCAN": 0.42, "HSE06": 0.45, "PBEsol": 0.4}, "initial-state_part_in_r²SCAN_eV": 0.7, "final-state_part_in_r²SCAN_eV": -0.28}], "in_r²SCAN": {"bader_charge_without_and_with_the_hole_e": [-1.7, -1.45], "correction_for_the_hole's_images_already_included_eV": 2.32}}], "agreement_of_the_functionals": {"shifts_whose_sign_they_agree_on": 9, "shifts_whose_sign_they_disagree_on": 0, "their_mean_span": "0.04 eV, or 4% of the shifts' mean size"}, "clean_face's_top_atoms'_binding_energies_in_r²SCAN_eV": ["N bonded to 2 H and Si, 0.0 Å deep: 402.16", "N bonded to H and 2 Si, 1.5 Å deep: 400.95", "N bonded to 3 Si, 1.2 Å deep: 400.59", "N bonded to 3 Si, 2.9 Å deep: 400.64"], "structure": {"about": "In Å, with z along the outward normal. The atoms with lines are numbered, and the rest of the species and the slab's nearest atoms follow.", "cell_ang": [[13.158, 0.0, 0.0], [-6.579, 11.395, 0.0], [0.0, 0.0, 25.0]], "atoms": ["Mo1 0.00 0.00 0.00", "N2 1.90 -0.35 0.38", "C3 2.28 -1.75 0.47", "N4 -0.93 -1.09 1.00", "C5 -0.76 2.59 1.46", "C6 -0.11 2.24 2.80", "N7 -0.38 -0.46 -1.88", "C -0.40 4.04 1.09", "C -2.28 2.43 1.58", "N -0.25 1.70 0.44", "H 0.97 2.34 2.74", "H -0.35 1.21 3.08", "H -0.47 2.91 3.59", "H -0.84 4.32 0.13", "H -0.76 4.73 1.85", "H 0.68 4.15 1.00", "H -2.52 1.39 1.82", "H -2.79 2.68 0.65", "H -2.67 3.07 2.37", "C -3.11 -2.09 1.24", "C -1.69 -1.98 1.82", "C -1.76 -1.45 3.26", "C -1.01 -3.35 1.81", "H -3.59 -1.11 1.23", "H -3.06 -2.45 0.21", "H -3.71 -2.78 1.83", "H -0.75 -1.34 3.67", "H -2.25 -0.47 3.28", "H -2.32 -2.13 3.90", "H -0.89 -3.70 0.78", "H -1.60 -4.09 2.37", "H -0.02 -3.29 2.26", "C 2.83 0.52 1.07", "H 2.84 0.32 2.15", "H 2.56 1.56 0.91", "H 3.85 0.36 0.69", "H 2.30 -2.09 1.52", "H 3.27 -1.91 0.02", "H 1.58 -2.38 -0.09", "H -0.62 -1.45 -1.99", "Si -0.82 0.40 -3.32", "H -1.70 2.82 -1.14", "H -1.74 -4.57 -1.06", "H 4.93 -0.74 -1.08", "H -2.89 -3.60 -1.80", "H 3.73 0.21 -1.74", "H 1.89 0.00 -2.68", "H 1.42 2.79 -1.08", "N 4.40 -0.53 -1.91", "H -2.82 3.96 -1.68", "H 1.57 -4.86 -1.06", "N -2.20 3.21 -1.93", "H -0.55 6.20 -1.77", "H -5.02 -1.03 -1.06", "N -0.16 1.97 -3.19", "H -3.61 -0.51 -1.76", "N -2.51 0.59 -3.41", "N 1.98 -4.50 -1.91", "H 0.60 -2.99 -2.74", "H 3.74 -2.53 -2.72", "N -0.17 -2.91 -3.40", "N -0.40 -0.45 -4.78", "H 2.97 -4.30 -1.79"]}, "run_times": ["the ground state of a slab in VASP, in PBEsol and then r²SCAN and then HSE06, with its answer to a field (196 atoms): 1,688 s on 16 vCPUs (Intel Xeon).", "a core hole of a slab in VASP, in PBEsol and then r²SCAN and then HSE06, 7 runs (196 atoms): 918 to 2,180 s each on 16 vCPUs (AMD EPYC, Intel Xeon)."]}